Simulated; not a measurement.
{"subject": "Segregation of Hf to the coincidence interface of Mo(110) with bcc Ta(110)", "series": ["Guests at the coincidence interface of Mo(110) with bcc Ta(110), in which the guest changes", "Hf at the interfaces of Mo (bcc), in which the other material or the faces that meet changes"], "method": "Plane-wave PAW r²SCAN, at a cutoff of 450 eV, with no spin–orbit coupling, zero-point energy or entropy. The periodic cell has 87 sites and one guest for every 0.63 nm² of the interface, 8.2 Å from its images. Its size is fixed, and its second interface, whose atoms are held, is 13.6 Å away across the Mo. The learned potential PET-MAD proposed forms at the interface from 34 starts. r²SCAN relaxed 10 of those forms, mostly the likeliest to be lowest. The perfect crystal, in a cell of 128 sites, was searched likewise. The starts had the guest both on sites and in holes, and an atom that it replaces goes to the perfect crystal. The interface has more symmetry than the whole cell, so some of the forms that were relaxed may be near copies. Only the lowest of any that match is listed. A guest beside a vacancy wasn't tried, and a large one may lie lower there. Nor was it tried on the sites of the Ta or inside that, where it may lie lower. Relaxations ran to 0.015 eV/Å, looser than the program's default, on 6 k-points with a Gaussian smearing of 0.25 eV. Each energy is a single point on 38 k-points, at a smearing of 0.15 eV, with a search for lower electronic states, extrapolated to no smearing. In those the program solves a few k-points and interpolates to the rest, which isn't its default, and the search's trials take a coarser mesh. The other cells' meshes are about as dense. The other methods are such single points on r²SCAN's lowest structures, scaled to their own volume of Mo: PBEsol (300 eV, lengths × 0.9932) and RPBE (300 eV, lengths × 1.008). Neighbours are an element's atoms up to 1.25 times as far as its nearest. A segregation energy is a form's energy less that of the guest's lowest form in the perfect crystal, so a negative one means that the interface binds it. Whether the guest would dissolve or precipitate isn't tested.", "known_errors": "In our tests on 6 cases at interfaces, twice the area moved the lowest segregation energy by 0.04 eV on average (8% of the mean size, and at most 0.11 eV), and the change in the work of separation by 0.07 eV on average (8% of the mean size, and at most 0.18 eV). Harder searches on other potentials found a form over 0.05 eV lower, in the bulk or at the interface, in none of 20 random cases, and on the faces in 4 of 20. None of those tests had a compound wire or SiO2. ", "lab_check": "Too few measurements could be compared to pass or fail our segregation energies at interfaces. Against the only one, a loosely measured enthalpy at Al's interface with Al₂O₃, r²SCAN bound the guest too weakly, by 57% of the measured size.", "clean_interface": {"method": "r²SCAN", "surface_cells_of_wire_and_partner": [9, 8], "angle_between_their_shortest_lattice_vectors_deg": 19.5, "wire_strain_percent": 0, "partner_principal_strains_percent": [1.1, 1.1], "wire_thickness_A": 13.6, "partner_thickness_A": 9.3, "wire_atoms_in_a_full_layer": 9, "wire_atoms_added_at_the_interface": 1, "wires_outer_layers": [{"atoms": 1, "spacing_from_the_partners_first_layer_A": 0.08}, {"atoms": 9, "spacing_from_the_partners_first_layer_A": 2.32}], "pairs_across_the_interface": {"Mo-Ta": {"shortest_A": 2.66, "within_3.89_A": {"pairs_per_nm2": 64.9, "mean_A": 3.0}}}, "work_of_separation_J_m2": 5.29, "parted_face": "The faces keep the interface's own arrangement or number of atoms, so they aren't both perfect.", "work_of_adhesion_against_a_perfect_face_J_m2": 5.01, "work_of_parting_one_layer_within_the_wire_J_m2": 6.02, "found_by": "learned potentials' searches over translations and the number of the wire's atoms, with the lowest forms relaxed in r²SCAN. The orientation and termination were chosen, and the interface was kept sharp."}, "doubts": ["Some of these results are doubtful; see the notes after them."], "in_the_perfect_crystal": [{"form": "in place of Mo", "r²SCAN": {"site_without_the_guest": {"neighbours": "14 Mo at a mean 2.91 Å", "Voronoi_volume_A3": 15.6}, "guest_to_neighbours_A": {"Mo": [2.78, 2.78, 2.78, 2.78, 2.78, 2.78, 2.78, 2.78, 3.16, 3.16, 3.16, 3.16, 3.16, 3.16]}, "guest_Voronoi_volume_A3": 16.3, "largest_move_of_the_host_A": 0.05, "guest_Bader_charge_e": 1.18}}], "at_the_interface": [{"form": "in place of Mo, 3.5 Å from the plane (the tightest site)", "r²SCAN": {"site_without_the_guest": {"neighbours": "14 Mo at a mean 2.90 Å", "Voronoi_volume_A3": 15.5}, "guest_to_neighbours_A": {"Mo": [2.76, 2.76, 2.77, 2.77, 2.78, 2.78, 2.78, 2.78, 3.15, 3.15, 3.16, 3.16, 3.16, 3.17]}, "guest_Voronoi_volume_A3": 16.2, "largest_move_of_the_host_A": 0.06, "guest_Bader_charge_e": 1.16, "segregation_energy_eV": 0.15}}, {"form": "in place of Mo, 1.0 Å from the plane, towards the Ta (the roomiest site)", "r²SCAN": {"site_without_the_guest": {"neighbours": "4 Mo at a mean 2.96 Å and 7 Ta at a mean 2.81 Å", "Voronoi_volume_A3": 16.6}, "guest_to_neighbours_A": {"Ta": [2.73, 2.76, 2.76, 2.8, 2.8, 2.94, 3.22], "Mo": [2.76, 2.86, 3.21, 3.22]}, "guest_Voronoi_volume_A3": 17.7, "largest_move_of_the_host_A": 0.19, "guest_Bader_charge_e": 0.78, "segregation_energy_eV": 1.02}}], "lowest_form": {"segregation_energy_eV": {"r²SCAN": 0.15, "PBEsol": 0.13, "RPBE": 0.15}, "agreement": "The methods agree on the sign. In r²SCAN, PBEsol and RPBE the guest prefers the bulk. They span 0.02 eV, or 13% of the largest."}, "cohesion": {"method": "The cell is parted between its two materials by 13 Å of vacuum, with a dipole correction, and relaxed. The change in the work of separation is the guest's energy on the faces less that in its lowest form at the interface (Rice and Wang's measure), so a positive one strengthens it and a negative one embrittles it. This is ideal brittle parting, with no plasticity, and it matters only as far as the guest gathers there. r²SCAN relaxed 5 of the potential's forms on the faces. The two materials stay joined at the cell's second interface.", "lab_check": "This sort missed its lab check, of the sign of a guest's effect on adhesion. With the guest in the lowest form that counted on either face, r²SCAN (in some cases r²SCAN+rVV10) had the right sign in 12 of 13 cases where it lowers a measured adhesion, and in 6 of 11 where it raises one (3 of 11 before we found values on oxides' faces unsound, and stopped counting them). With the guest kept on the wire's face those were 9 of 13 and 9 of 11. Most of the measurements are loose, and a bare face can be far more reactive than a real one.", "with_the_guest_on_the_face_of_the_wire": {"form": "in place of Mo, 1.4 Å beneath the outermost plane of the face of Mo, which is only of adatoms, though open to the vacuum", "r²SCAN": {"site_without_the_guest": {"neighbours": "11 Mo at a mean 2.89 Å"}, "guest_to_neighbours_A": {"Mo": [2.8, 2.8, 2.82, 2.83, 2.97, 2.97, 2.98, 3.17, 3.17, 3.3, 3.35]}, "largest_move_of_the_host_A": 0.37, "guest_Bader_charge_e": 1.17, "change_in_work_function_eV": 0.04, "segregation_energy_eV": -0.73}, "change_in_work_of_separation_eV_per_guest": {"r²SCAN": -0.87, "PBEsol": -0.84, "RPBE": -0.84}, "at_this_coverage": {"r²SCAN": {"J_m2": -0.22, "percent_of_the_clean_work": -4.2}}, "agreement": "The methods agree on the sign. In r²SCAN, PBEsol and RPBE it lowers the work of separation of the interface. They span 0.03 eV, or 3% of the largest."}, "with_the_guest_on_the_face_of_the_other_material": {"form": "added, 2.0 Å beyond the outermost plane of the face of Ta", "r²SCAN": {"guest_to_neighbours_A": {"Ta": [2.69, 2.69, 3.04, 3.07]}, "largest_move_of_the_host_A": 0.09, "guest_Bader_charge_e": 0.26, "change_in_work_function_eV": -1.18, "segregation_energy_eV": 1.14}, "change_in_work_of_separation_eV_per_guest": {"r²SCAN": 1.0, "PBEsol": 1.08, "RPBE": 0.87}, "at_this_coverage": {"r²SCAN": {"J_m2": 0.25, "percent_of_the_clean_work": 4.8}}, "agreement": "The methods agree on the sign. In r²SCAN, PBEsol and RPBE it raises the work of this parting, which isn't the easiest. They span 0.21 eV, or 19% of the largest."}}, "structure": {"about": "The lowest form at the interface, relaxed in r²SCAN, in Å, from the guest outwards. The interface is normal to z.", "cell": [[8.186, 0.0, 0.0], [-2.729, 7.718, 0.0], [-0.627, 1.257, 22.919]], "atoms": "Hf 0.00 0.00 0.00; Mo 0.94 1.29 2.25; Mo -0.94 -1.30 2.25; Mo 0.93 -2.61 0.00; Mo 2.77 0.00 -0.02; Mo 0.92 1.31 -2.27; Mo -0.93 2.62 0.00; Mo -0.93 -1.31 -2.27; Mo -2.78 0.00 -0.01; Mo 1.82 -1.29 2.22; Mo -1.82 1.28 2.23; Mo 1.82 2.58 0.00; Mo 1.83 -1.29 -2.23; Mo -1.83 -2.58 0.01; Mo -1.83 1.29 -2.24; Mo 0.01 3.85 2.22; Mo 3.64 -2.57 0.00; Mo 3.64 1.29 -2.23; Mo -0.01 -3.86 -2.24; Mo 0.00 0.00 -4.47; Mo -3.65 2.57 0.00; Ta 0.03 -0.13 4.53; Mo 4.52 -1.28 2.22; Mo -4.55 1.29 2.22; Mo 2.73 -3.85 -2.24; Mo 4.55 -1.29 -2.24; Mo -2.73 3.86 2.24; Mo 0.90 -2.57 -4.47; Ta -0.80 2.51 4.52; Mo -2.73 0.00 -4.47; Mo -0.92 2.57 -4.47; Mo 2.73 0.00 -4.48; Mo 0.84 -2.68 4.48; Ta -2.77 0.09 4.57; Ta 2.72 -0.02 4.62; Mo -1.82 -2.57 -4.46; Mo 1.82 2.57 -4.46; Ta -1.91 -2.48 4.51; Ta 1.90 2.56 4.56; Ta 3.51 -2.59 4.53; Mo 3.64 -2.57 -4.47; Mo -3.64 2.58 -4.47; Ta -3.58 2.66 4.50; Mo 0.90 1.29 -6.68; Mo -0.91 -1.28 -6.70; Mo 1.81 -1.28 -6.68; Mo -1.81 1.29 -6.68; Mo 5.45 -3.86 -2.23; Mo -5.47 3.86 2.22; Ta 1.16 0.90 7.00; Ta -1.41 -0.21 7.05; Ta 1.36 -1.96 6.97; Mo -0.02 -3.85 -6.67; Mo 3.67 1.26 -6.69; Ta -1.64 2.75 7.07; Ta -1.39 -3.17 7.06; Ta 1.19 3.73 7.06; Mo 2.69 -3.83 -6.68; Mo 4.55 -1.30 -6.68; Ta 4.13 -1.17 7.00; Ta -4.30 1.66 7.01; Mo 0.02 0.03 -8.93; Mo 1.81 2.58 -8.75; Mo 2.79 0.01 -8.89; Mo -0.93 2.64 -8.89; Mo 0.83 -2.53 -8.97; Mo -2.66 -0.06 -8.97; Ta -0.08 -1.13 9.29; Mo 5.45 -3.86 -6.68; Ta -0.15 1.76 9.31; Mo -1.85 -2.61 -8.93; Ta 2.62 -0.17 9.30; Ta -2.86 0.78 9.30; Mo 3.56 -2.59 -8.89; Mo -3.63 2.50 -8.89; Ta -2.81 -2.10 9.32; Ta 2.58 2.73 9.32; Ta 2.64 -3.06 9.29; Ta -2.84 3.68 9.29; Ta -0.85 -1.42 -11.29; Ta -0.93 1.38 -11.32; Ta 1.82 -0.56 -11.32; Ta 1.88 2.44 -11.34; Ta -3.71 0.60 -11.34; Ta 2.01 -3.44 -11.34; Ta -0.77 -4.23 -11.32; Ta 4.66 -2.28 -11.32"}, "notes_on_the_results": {"doubts": ["One added Mo atom has entered the first layer of Ta, so this interface isn't quite sharp, and further mixing wasn't tried."]}, "run_times": ["relaxations with the learned potential PET-MAD, which propose the guest's sites, 3 runs (87 to 128 atoms): 82 to 219 s each on 16 vCPUs (AMD EPYC).", "r²SCAN relaxation, 23 runs (87 to 129 atoms): 177 to 1,447 s each on 8 vCPUs (AMD EPYC, AMD EPYC 9755, Intel Xeon).", "r²SCAN single point, with a search for lower electronic states, in the DFT code, 5 runs (87 to 128 atoms): 340 to 1,396 s each on 16 vCPUs (AMD EPYC, Intel Xeon).", "r²SCAN single point, with a search for lower electronic states, in the DFT code (128 atoms): 34 s on one H100.", "PBEsol stresses of the perfect crystal, for its lattice, in the DFT code (1 atoms): 5 s on 16 vCPUs (AMD EPYC).", "PBEsol single point, with a search for lower electronic states, in the DFT code (128 atoms): 22 s on one H100.", "PBEsol single point, with a search for lower electronic states, in the DFT code (128 atoms): 144 s on 16 vCPUs (AMD EPYC).", "RPBE stresses of the perfect crystal, for its lattice, in the DFT code (1 atoms): 4 s on 16 vCPUs (AMD EPYC).", "RPBE single point, with a search for lower electronic states, in the DFT code (128 atoms): 16 s on one H100.", "RPBE single point, with a search for lower electronic states, in the DFT code (128 atoms): 100 s on 16 vCPUs (AMD EPYC).", "r²SCAN single point, with a search for lower electronic states, in the DFT code, 8 runs (87 atoms): 863 to 1,606 s each on 8 vCPUs (AMD EPYC, AMD EPYC 9755, Intel Xeon).", "PBEsol single point, with a search for lower electronic states, in the DFT code, 6 runs (87 to 88 atoms): 501 to 832 s each on 8 vCPUs (AMD EPYC, Intel Xeon).", "RPBE single point, with a search for lower electronic states, in the DFT code, 6 runs (87 to 88 atoms): 314 to 2,474 s each on 8 vCPUs (AMD EPYC, Intel Xeon).", "r²SCAN single point, with a search for lower electronic states, in the DFT code, in which at least one calculation stopped for want of memory, 5 runs (87 atoms): 158 to 2,020 s each on 8 vCPUs (AMD EPYC, Intel Xeon).", "r²SCAN single point, with a search for lower electronic states, in the DFT code (87 atoms): 54 s on one H200."]}